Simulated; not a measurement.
{"material": "amorphous Ge₂Nb₂O₉ on monolayer WSe₂", "family": "amorphous insulators on monolayer channels", "design": {"channel": "WSe2", "host": "Ge", "guest": "Nb", "share": 0.5, "nitrogen": 0}, "what": "one periodic stack of amorphous Ge₂Nb₂O₉ and monolayer WSe₂, with two interfaces", "formula": "Nb20W12Ge20H8O94Se24", "method": "A stack is periodic, with one perfect trigonal prismatic sheet of 12 formula units between the two faces of a film of the insulator. The film was melted and quenched alone by the learned potential PET-MAD, with every mass set to 25 u, and four hydrogens on each face, which extra anions balance (two H₂O in an oxide). Restraints kept it within 21 Å, the anions apart, and each hydrogen on an anion near its face. That potential, with D3's dispersion, laid the sheet on the film and set the stack's height. Then r²SCAN+rVV10 relaxed its atoms for up to about eight steps at Γ, and r²SCAN at one other k-point lined up the sheet and the film's middle by the potentials at their atoms. The insulator's edges are medians over 6 cells of the glass alone, which PET-MAD quenched and r²SCAN relaxed. They are from PBE0 with 1/ε∞ of exact exchange, in one snapshot of PET-MAD's zero-point and 300 K vibrations. The sheet is cut from the 2H crystal, as r²SCAN+rVV10 relaxes that. Its edges are the free sheet's in HSE06, each moved as spin–orbit coupling moves r²SCAN's. The code is our DFT code, but for the crystal, the spin–orbit shifts and the glass's ε∞, which are VASP's.", "check_against_measurements": {"summary": "This method failed its check, against 20 barriers for holes by photoemission on MoS₂ and WS₂ of one or more layers. A change of insulator was 1.31 eV off (root mean square), where 0.5 was allowed and predicting no change gives 1.28. The values were 1.0 eV off, and the worst, one each of TiO₂ and ZnO, 2.5 eV. Three changes of channel on silica were 0.95 eV off, against 0.57. Six conduction edges by internal photoemission were from 0.4 eV too low to 1.4 eV too high. These figures are from before hydrogen was tethered to the anions in the melt. The channel's gap, which the barrier for electrons subtracts, is unchecked, as are the density, the permittivity and the bonds.", "properties": {}}, "caveats": ["The barriers rest on the dipoles of the film's faces, which the potential and the assumed amount of hydrogen set, and the standard errors leave that out. The potential feels no long-range field, and nothing keeps a film unpolarised. So a stack's barriers are for the film's middle, between faces whose own can differ by 2 eV. An insulator that is grown on a sheet may meet it quite differently, and its screening of the sheet's gap isn't included.", "A stack has a gap if r²SCAN gives it over 0.3 eV at its one k-point. The others are averaged in, and the mean is unsound if they are the majority.", "By our own rule, a cell is partly crystallised if its cations' strongest Bragg peak is over half a perfect crystal's. Glassy ones have 0.15 to 0.4 of it, and some lie between.", "The hybrid's gaps of these glasses can miss those of real films by about 2 eV either way. Silica's is 9.9 eV against a measured 8.9 (Afanas'ev and Stesmans, 2000).", "The quick quench leaves defects in some films, such as molecules of water, or silicon with under four anions."], "this_stack": {"electron_barrier_ev": -0.389, "hole_barrier_ev": 4.856, "r2scan_gap_at_one_k_point_ev": 0.684}, "mean_of_all_stacks": {"electron_barrier_ev": -0.117, "hole_barrier_ev": 4.583, "percent_with_a_gap": 100.0}, "partly_crystallised": false, "strongest_bragg_peak_of_the_cations": 0.196, "closest_pair_across_without_hydrogen": {"atoms": "Se–O", "angstrom": 3.07}, "hydrogens_on_no_anion": 0, "oxygens_with_two_or_more_hydrogens": 0, "quench_ps": 15.0, "structure_from_learned_potential": {"lattice_angstrom": [[11.424, 0.0, 0.0], [-5.712, 9.894, 0.0], [0.0, 0.0, 28.348]], "sites_fractional": [["W", 0.1618, 0.6601, 0.0637], ["Se", 0.8286, 0.3267, 0.0051], ["Se", 0.8284, 0.3269, 0.1221], ["W", 0.3272, 0.9926, 0.0634], ["Se", 0.9954, 0.6601, 0.0047], ["Se", 0.9951, 0.6599, 0.1223], ["W", 0.1621, 0.1603, 0.0638], ["Se", 0.8286, 0.8268, 0.0048], ["Se", 0.8282, 0.8265, 0.1224], ["W", 0.3289, 0.4939, 0.0636], ["Se", 0.9957, 0.1608, 0.0058], ["Se", 0.9952, 0.1605, 0.1223], ["W", 0.4946, 0.826, 0.064], ["Se", 0.1623, 0.4938, 0.0048], ["Se", 0.1623, 0.494, 0.1224], ["W", 0.4947, 0.3264, 0.0633], ["Se", 0.1608, 0.9929, 0.0051], ["Se", 0.1614, 0.9931, 0.1223], ["W", 0.662, 0.6602, 0.0636], ["Se", 0.3285, 0.3268, 0.0048], ["Se", 0.3289, 0.3271, 0.1222], ["W", 0.8287, 0.9931, 0.0638], ["Se", 0.4957, 0.6607, 0.005], ["Se", 0.4953, 0.6599, 0.1224], ["W", 0.6614, 0.1605, 0.0637], ["Se", 0.3286, 0.8265, 0.0049], ["Se", 0.3283, 0.8271, 0.1224], ["W", 0.8291, 0.4938, 0.0635], ["Se", 0.4949, 0.1595, 0.0052], ["Se", 0.4935, 0.1589, 0.1215], ["W", 0.9945, 0.8261, 0.0637], ["Se", 0.6622, 0.4932, 0.0048], ["Se", 0.6618, 0.4931, 0.1219], ["W", 0.9958, 0.3277, 0.0637], ["Se", 0.6615, 0.9936, 0.0057], ["Se", 0.6617, 0.9938, 0.1223], ["O", 0.2306, 0.2458, 0.7419], ["O", 0.6167, 0.6303, 0.8262], ["Nb", 0.0517, 0.7822, 0.4658], ["Nb", 0.2205, 0.1488, 0.8742], ["O", 0.4305, 0.1987, 0.5117], ["O", 0.4835, 0.2273, 0.3019], ["O", 0.6069, 0.0328, 0.7467], ["Ge", 0.907, 0.0957, 0.3955], ["O", 0.0623, 0.9718, 0.7353], ["O", 0.8998, 0.3939, 0.4592], ["Nb", 0.7332, 0.3144, 0.6524], ["O", 0.3934, 0.4083, 0.4596], ["O", 0.6247, 0.2694, 0.2145], ["Nb", 0.4354, 0.4547, 0.8525], ["O", 0.1627, 0.6982, 0.4574], ["Ge", 0.2719, 0.5475, 0.5333], ["Ge", 0.7856, 0.4261, 0.4273], ["Ge", 0.7813, 0.7305, 0.8491], ["O", 0.8389, 0.7922, 0.3795], ["O", 0.3553, 0.0528, 0.7426], ["O", 0.1354, 0.0858, 0.5595], ["O", 0.4347, 0.5858, 0.8921], ["Nb", 0.9266, 0.289, 0.5054], ["Ge", 0.4981, 0.3629, 0.4903], ["O", 0.0125, 0.5835, 0.7369], ["O", 0.1993, 0.6252, 0.5672], ["O", 0.8905, 0.7977, 0.7994], ["O", 0.6341, 0.2107, 0.9057], ["Nb", 0.223, 0.0889, 0.7654], ["O", 0.3678, 0.2385, 0.8207], ["O", 0.727, 0.8883, 0.7724], ["O", 0.8587, 0.9887, 0.609], ["O", 0.7363, 0.481, 0.277], ["O", 0.9447, 0.4056, 0.5555], ["O", 0.5068, 0.8605, 0.8996], ["O", 0.2079, 0.014, 0.3353], ["O", 0.7344, 0.006, 0.3808], ["Nb", 0.7284, 0.6322, 0.406], ["O", 0.1822, 0.1477, 0.4598], ["O", 0.2612, 0.3352, 0.8768], ["O", 0.0739, 0.5103, 0.3852], ["O", 0.4732, 0.9785, 0.4919], ["O", 0.4007, 0.6777, 0.6199], ["O", 0.6505, 0.6611, 0.4612], ["O", 0.5523, 0.5611, 0.3737], ["Nb", 0.3774, 0.4467, 0.395], ["Nb", 0.1825, 0.243, 0.5917], ["O", 0.8744, 0.6183, 0.4467], ["O", 0.8221, 0.6371, 0.8869], ["O", 0.5474, 0.4039, 0.8803], ["Nb", 0.5544, 0.7059, 0.7706], ["O", 0.5709, 0.5391, 0.6355], ["O", 0.6825, 0.744, 0.558], ["Nb", 0.0104, 0.5866, 0.5768], ["Ge", 0.025, 0.9069, 0.3568], ["O", 0.3797, 0.0775, 0.4203], ["Ge", 0.4807, 0.0358, 0.7132], ["O", 0.15, 0.014, 0.8244], ["O", 0.6888, 0.6821, 0.7353], ["O", 0.0179, 0.0546, 0.37], ["O", 0.2204, 0.3838, 0.3534], ["O", 0.2059, 0.9307, 0.4964], ["Ge", 0.613, 0.9947, 0.52], ["O", 0.4595, 0.6859, 0.7166], ["O", 0.3905, 0.8884, 0.6807], ["O", 0.6648, 0.9011, 0.486], ["O", 0.8667, 0.0393, 0.7105], ["O", 0.8678, 0.2741, 0.7488], ["Nb", 0.8778, 0.0567, 0.8738], ["O", 0.4461, 0.0272, 0.8371], ["O", 0.7795, 0.8632, 0.8795], ["O", 0.0424, 0.0812, 0.9006], ["O", 0.0302, 0.2205, 0.5377], ["O", 0.4022, 0.4995, 0.7831], ["O", 0.2711, 0.4197, 0.5661], ["O", 0.9715, 0.8206, 0.3031], ["O", 0.784, 0.1758, 0.6426], ["O", 0.8584, 0.5341, 0.6171], ["O", 0.7008, 0.2512, 0.4045], ["Ge", 0.0742, 0.3912, 0.3458], ["O", 0.7342, 0.2328, 0.2999], ["O", 0.5747, 0.1872, 0.6829], ["O", 0.9383, 0.1287, 0.8104], ["O", 0.6245, 0.3249, 0.6046], ["O", 0.9367, 0.1401, 0.4561], ["O", 0.9931, 0.6875, 0.5332], ["O", 0.6492, 0.2943, 0.8096], ["O", 0.8351, 0.1444, 0.9143], ["O", 0.5028, 0.0421, 0.3496], ["O", 0.1505, 0.4416, 0.7491], ["O", 0.765, 0.4994, 0.3743], ["Nb", 0.5332, 0.2226, 0.854], ["O", 0.5393, 0.4586, 0.5419], ["O", 0.0459, 0.4196, 0.2879], ["Nb", 0.0473, 0.0709, 0.4972], ["Ge", 0.52, 0.3988, 0.5999], ["Nb", 0.3773, 0.1284, 0.3567], ["O", 0.9052, 0.7531, 0.6904], ["Ge", 0.4862, 0.6237, 0.6591], ["Ge", 0.0035, 0.4256, 0.7263], ["O", 0.1045, 0.6952, 0.6379], ["Nb", 0.9305, 0.6078, 0.6814], ["O", 0.4268, 0.6675, 0.5115], ["O", 0.3512, 0.2699, 0.6122], ["Ge", 0.1822, 0.5705, 0.434], ["O", 0.0655, 0.2208, 0.643], ["Ge", 0.8911, 0.1099, 0.6522], ["O", 0.9559, 0.4213, 0.6668], ["Nb", 0.6834, 0.1341, 0.3579], ["O", 0.7024, 0.0463, 0.833], ["O", 0.3446, 0.9009, 0.584], ["O", 0.7484, 0.1633, 0.5181], ["O", 0.6355, 0.4116, 0.4531], ["O", 0.7589, 0.4512, 0.6968], ["Ge", 0.6901, 0.8592, 0.6], ["Nb", 0.3084, 0.7802, 0.6255], ["O", 0.1506, 0.4636, 0.4864], ["Ge", 0.5262, 0.9345, 0.8433], ["Ge", 0.6023, 0.7333, 0.5043], ["Ge", 0.3697, 0.0467, 0.4805], ["Ge", 0.6413, 0.3059, 0.275], ["O", 0.3424, 0.4581, 0.6781], ["Ge", 0.2853, 0.4172, 0.7351], ["O", 0.6444, 0.7891, 0.6555], ["O", 0.9274, 0.2396, 0.3637], ["Nb", 0.8593, 0.8474, 0.7395], ["O", 0.4785, 0.7919, 0.808], ["O", 0.3355, 0.1294, 0.91], ["O", 0.9554, 0.8857, 0.4827], ["Nb", 0.7876, 0.0921, 0.7687], ["O", 0.6001, 0.938, 0.5785], ["O", 0.0814, 0.8483, 0.4045], ["O", 0.3341, 0.5863, 0.4153], ["O", 0.3753, 0.2841, 0.3762], ["H", 0.949, 0.3742, 0.283], ["H", 0.7644, 0.5119, 0.3092], ["H", 0.049, 0.852, 0.2827], ["H", 0.6503, 0.3527, 0.198], ["H", 0.7193, 0.2103, 0.9067], ["H", 0.5501, 0.9274, 0.9242], ["H", 0.7467, 0.5447, 0.8871], ["H", 0.4755, 0.6836, 0.8951]]}, "structure_after_r2scan": {"lattice_angstrom": [[11.424, 0.0, 0.0], [-5.712, 9.894, 0.0], [0.0, 0.0, 28.348]], "sites_fractional": [["W", 0.1437, 0.6382, 0.0639], ["Se", 0.8113, 0.3058, 0.0052], ["Se", 0.8112, 0.3054, 0.1228], ["W", 0.3098, 0.9711, 0.0636], ["Se", 0.9773, 0.6386, 0.0049], ["Se", 0.9772, 0.6385, 0.1228], ["W", 0.1443, 0.1385, 0.0642], ["Se", 0.8105, 0.8054, 0.0049], ["Se", 0.8106, 0.8051, 0.123], ["W", 0.3106, 0.4719, 0.0639], ["Se", 0.9783, 0.139, 0.0059], ["Se", 0.9775, 0.1385, 0.1231], ["W", 0.4765, 0.8048, 0.0643], ["Se", 0.1439, 0.4715, 0.0048], ["Se", 0.1443, 0.4721, 0.123], ["W", 0.4766, 0.3042, 0.0635], ["Se", 0.1431, 0.9715, 0.0049], ["Se", 0.1437, 0.9712, 0.1228], ["W", 0.6441, 0.639, 0.064], ["Se", 0.3101, 0.3051, 0.0048], ["Se", 0.3111, 0.3053, 0.1228], ["W", 0.8108, 0.9717, 0.0642], ["Se", 0.4775, 0.6391, 0.0053], ["Se", 0.4771, 0.6384, 0.123], ["W", 0.6436, 0.1392, 0.064], ["Se", 0.3102, 0.8045, 0.0049], ["Se", 0.3098, 0.8049, 0.1229], ["W", 0.811, 0.472, 0.0638], ["Se", 0.4768, 0.1376, 0.0048], ["Se", 0.4753, 0.1369, 0.1223], ["W", 0.9767, 0.8049, 0.0639], ["Se", 0.644, 0.472, 0.0048], ["Se", 0.6435, 0.4712, 0.1224], ["W", 0.9777, 0.3055, 0.0641], ["Se", 0.6433, 0.9719, 0.0057], ["Se", 0.6438, 0.9724, 0.1229], ["O", 0.2564, 0.252, 0.7335], ["O", 0.6229, 0.6317, 0.8218], ["Nb", 0.0551, 0.7885, 0.4665], ["Nb", 0.2154, 0.1494, 0.8719], ["O", 0.4366, 0.2077, 0.5132], ["O", 0.494, 0.2344, 0.3045], ["O", 0.6081, 0.031, 0.7471], ["Ge", 0.9113, 0.1022, 0.3976], ["O", 0.0656, 0.9879, 0.7355], ["O", 0.904, 0.3982, 0.4587], ["Nb", 0.7393, 0.3251, 0.6559], ["O", 0.4006, 0.4195, 0.4611], ["O", 0.6227, 0.2607, 0.2156], ["Nb", 0.4366, 0.4608, 0.8493], ["O", 0.1679, 0.7059, 0.4581], ["Ge", 0.2789, 0.5555, 0.533], ["Ge", 0.7903, 0.4336, 0.4278], ["Ge", 0.7823, 0.7308, 0.8487], ["O", 0.845, 0.8005, 0.3801], ["O", 0.3522, 0.0398, 0.7421], ["O", 0.1401, 0.0948, 0.5618], ["O", 0.4451, 0.5919, 0.8889], ["Nb", 0.9335, 0.297, 0.5057], ["Ge", 0.5043, 0.3716, 0.4914], ["O", 0.0276, 0.5867, 0.7381], ["O", 0.2027, 0.6311, 0.5656], ["O", 0.897, 0.8032, 0.8004], ["O", 0.6354, 0.2113, 0.9034], ["Nb", 0.2374, 0.0986, 0.7652], ["O", 0.3637, 0.2326, 0.8155], ["O", 0.7377, 0.8959, 0.7737], ["O", 0.8618, 0.0007, 0.6081], ["O", 0.75, 0.48, 0.2779], ["O", 0.9484, 0.4137, 0.5555], ["O", 0.5031, 0.8507, 0.8977], ["O", 0.2143, 0.0256, 0.3366], ["O", 0.7386, 0.0111, 0.3834], ["Nb", 0.7325, 0.64, 0.4055], ["O", 0.1926, 0.1603, 0.4633], ["O", 0.2594, 0.3366, 0.869], ["O", 0.079, 0.5176, 0.3856], ["O", 0.4817, 0.991, 0.4895], ["O", 0.4069, 0.6864, 0.6154], ["O", 0.6594, 0.6686, 0.4622], ["O", 0.5581, 0.5731, 0.3739], ["Nb", 0.3839, 0.4549, 0.3963], ["Nb", 0.1888, 0.254, 0.5932], ["O", 0.8802, 0.6238, 0.4478], ["O", 0.8247, 0.6348, 0.8842], ["O", 0.5427, 0.4014, 0.8756], ["Nb", 0.564, 0.7113, 0.7677], ["O", 0.5741, 0.5477, 0.6369], ["O", 0.6896, 0.7553, 0.5577], ["Nb", 0.0154, 0.594, 0.5774], ["Ge", 0.0332, 0.9172, 0.3579], ["O", 0.3814, 0.088, 0.4219], ["Ge", 0.488, 0.0413, 0.7132], ["O", 0.1475, 0.0161, 0.8221], ["O", 0.6987, 0.6965, 0.7317], ["O", 0.0259, 0.0626, 0.3747], ["O", 0.2211, 0.3834, 0.3576], ["O", 0.2099, 0.938, 0.4972], ["Ge", 0.6172, 0.0029, 0.5193], ["O", 0.4623, 0.6914, 0.7147], ["O", 0.4061, 0.9031, 0.6757], ["O", 0.6702, 0.9094, 0.4857], ["O", 0.8681, 0.0484, 0.7102], ["O", 0.8654, 0.2788, 0.7481], ["Nb", 0.8726, 0.0553, 0.8747], ["O", 0.4412, 0.0206, 0.8376], ["O", 0.776, 0.861, 0.8787], ["O", 0.0404, 0.0836, 0.8994], ["O", 0.0385, 0.2317, 0.5392], ["O", 0.4091, 0.5026, 0.7788], ["O", 0.2803, 0.4286, 0.5655], ["O", 0.9766, 0.8356, 0.3037], ["O", 0.7857, 0.1844, 0.643], ["O", 0.869, 0.5472, 0.6195], ["O", 0.7037, 0.2604, 0.4035], ["Ge", 0.0782, 0.3956, 0.3474], ["O", 0.7364, 0.2287, 0.301], ["O", 0.581, 0.1999, 0.6869], ["O", 0.9384, 0.1373, 0.8116], ["O", 0.6321, 0.3368, 0.6073], ["O", 0.9446, 0.15, 0.4579], ["O", 0.9978, 0.6955, 0.5341], ["O", 0.6397, 0.2805, 0.807], ["O", 0.8263, 0.1374, 0.9156], ["O", 0.5024, 0.0425, 0.3527], ["O", 0.1472, 0.4221, 0.749], ["O", 0.7729, 0.5098, 0.3749], ["Nb", 0.5299, 0.2178, 0.8538], ["O", 0.5494, 0.4679, 0.5429], ["O", 0.0573, 0.4247, 0.289], ["Nb", 0.055, 0.0797, 0.4992], ["Ge", 0.5266, 0.4084, 0.6012], ["Nb", 0.3848, 0.1367, 0.3581], ["O", 0.9246, 0.7613, 0.6947], ["Ge", 0.4876, 0.6336, 0.6572], ["Ge", 0.0088, 0.4249, 0.7267], ["O", 0.1169, 0.7025, 0.638], ["Nb", 0.9476, 0.6174, 0.6836], ["O", 0.4328, 0.6766, 0.5106], ["O", 0.3578, 0.2789, 0.6127], ["Ge", 0.1881, 0.579, 0.4341], ["O", 0.0692, 0.2298, 0.6437], ["Ge", 0.8937, 0.1194, 0.6525], ["O", 0.9631, 0.4269, 0.6672], ["Nb", 0.6836, 0.1353, 0.3593], ["O", 0.7004, 0.0461, 0.8333], ["O", 0.3445, 0.9068, 0.5793], ["O", 0.7549, 0.1708, 0.5178], ["O", 0.6399, 0.419, 0.4533], ["O", 0.7727, 0.4632, 0.7], ["Ge", 0.6938, 0.8698, 0.5995], ["Nb", 0.318, 0.7924, 0.6224], ["O", 0.1559, 0.4703, 0.4862], ["Ge", 0.5245, 0.9306, 0.8427], ["Ge", 0.6085, 0.7415, 0.5041], ["Ge", 0.3734, 0.0556, 0.4819], ["Ge", 0.6483, 0.3059, 0.2747], ["O", 0.3352, 0.4689, 0.6733], ["Ge", 0.292, 0.419, 0.7311], ["O", 0.6454, 0.7994, 0.6543], ["O", 0.9316, 0.2454, 0.3658], ["Nb", 0.8733, 0.8612, 0.7413], ["O", 0.4842, 0.7925, 0.8057], ["O", 0.3363, 0.1343, 0.9055], ["O", 0.9622, 0.8953, 0.4823], ["Nb", 0.7907, 0.0975, 0.77], ["O", 0.6024, 0.9474, 0.5777], ["O", 0.0869, 0.8539, 0.405], ["O", 0.3405, 0.5956, 0.4157], ["O", 0.3879, 0.2967, 0.3776], ["H", 0.9621, 0.3787, 0.281], ["H", 0.7726, 0.5089, 0.3107], ["H", 0.0515, 0.8693, 0.2819], ["H", 0.649, 0.3398, 0.1962], ["H", 0.7183, 0.2069, 0.9077], ["H", 0.5375, 0.9099, 0.925], ["H", 0.7454, 0.5463, 0.8892], ["H", 0.4718, 0.687, 0.8955]]}, "definitions": "The barrier for holes is the channel's valence edge less the insulator's, and that for electrons is the insulator's conduction edge less the channel's. By our own rule, the glass's valence edge passes over one filled level for every 20 anions, which in oxides usually puts it 0.2 to 0.7 eV under the highest, and with nitrogen can put it further. Its conduction edge passes over up to as many empty levels that are spread over fewer than ten atoms.", "run_times": ["r²SCAN and HSE06 on the channel in our DFT code, 2 runs (3 to 12 atoms): 24 to 45 s each on 16 vCPUs (AMD EPYC, Intel Xeon).", "melt, quench and vibrations of the glass with PET-MAD, 6 runs (104 atoms): 2,745 to 3,048 s each on 4 vCPUs (AMD EPYC).", "r²SCAN relaxation of the glass in our DFT code, 6 runs (104 atoms): 294 to 513 s each on 16 vCPUs (AMD EPYC, Intel Xeon).", "levels of the glass in our DFT code, once with HSE06 and twice with dielectric-dependent PBE0, 6 runs (104 atoms): 344 to 801 s each on 16 vCPUs (AMD EPYC).", "melt and quench of the film with PET-MAD, 16 runs (142 atoms): 1,594 to 2,829 s each on 4 vCPUs (AMD EPYC).", "relaxation of the sheet on the film with PET-MAD and D3, 16 runs (178 atoms): 374 to 733 s each on 4 vCPUs (AMD EPYC).", "r²SCAN+rVV10 relaxation of the stack in our DFT code, 16 runs (178 atoms): 95 to 278 s each on 16 vCPUs (AMD EPYC, Intel Xeon)."]}